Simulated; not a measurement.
{"formula": "Ca3AlP3", "space_group": "P2_1/c", "property": "spin–orbit splittings at the band edges", "method": {"name": "r²SCAN with spin–orbit coupling", "program": "dft", "known_error": "In our tests on 11 semiconductors with no atom heavier than tellurium, r²SCAN's split-off energies were typically 5% under the measured ones (in Carrier and Wei, arXiv:cond-mat/0403409), while its gaps are usually too narrow, and its spin splittings have had only one test against measurement (Sakano et al., arXiv:1205.3005)."}, "notes": ["The bands, and so the gap, were made self-consistent with spin–orbit coupling, with no atom moved.", "The crystal has an inversion, which with time reversal keeps every level twofold, so no band's spins are split.", "The remaining notes are on the crystal's structure and ground state.", "The gap in r²SCAN is typically 20 to 30% too narrow, by our tests."], "caution": "The crystal's structure or ground state is in some doubt; see the notes after the results.", "values": {"r²SCAN_gap_without_the_coupling_eV": 1.82, "r²SCAN_gap_with_the_coupling_eV": 1.81, "valence_top_at": "Γ", "conduction_bottom_at": "Γ", "valence_spin_splitting_meV": 0, "valence_spin_splitting_coefficient_α_eV_Å": 0, "conduction_spin_splitting_meV": 0, "conduction_spin_splitting_coefficient_α_eV_Å": 0}, "structure": {"cell": {"a": 8.086, "b": 7.235, "c": 11.306, "beta": 99.04}, "sites": [["Ca", "4e", 0.0941, 0.2377, 0.081], ["Ca", "4e", 0.2127, 0.7404, 0.2189], ["Ca", "4e", 0.4021, 0.1815, 0.8817], ["Al", "4e", 0.3194, 0.5814, 0.9615], ["P", "4e", 0.1047, 0.0745, 0.3385], ["P", "4e", 0.2483, 0.6093, 0.4899], ["P", "4e", 0.4324, 0.0702, 0.641]], "relaxed_in": "r²SCAN", "starting_structure": "a calculated one from the Alexandria database"}, "ground_state": {"method": "r²SCAN", "program": "dft", "energy_above_hull_meV_per_atom": 12, "magnetic_order": "none"}, "notes_on_the_results": {"notes": ["Without the coupling, the valence edge at Γ has three levels within 165 meV. With it, the second pair of levels there lies 79 meV lower than the first, and the third 176 meV lower. The closest fit to one threefold level has a split-off energy of 53 meV. That doesn't count as a value, since unrelated levels can fit an energy so far under their spread by chance.", "Without the coupling, the conduction edge isn't a threefold level that lies clear of the other bands, so it gets no split-off energy.", "The remaining notes are on the crystal's structure and ground state.", "The crystal lies 12 meV per atom above another structure of this formula, one built by analogy with a form of Ca₃InP₃, in space group Pnma."]}, "run_times": {"this_property": ["r²SCAN+SOC single point with band energies (28 atoms, 18 k-points, with a search for the band edges over many further k-points): 39 s on 16 vCPUs (AMD EPYC)."]}}